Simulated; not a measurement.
{"formula": "SrAuZn11", "space_group": "C2/m", "property": "optical response and colour of a metal", "method": {"name": "r²SCAN", "program": "dft", "known_error": "In our tests on 21 metals, its reflectance near 633 nm missed the measured one by 4 percentage points in the median, but by 19 to 28 in copper, TiN and AuAl₂, and in an earlier test by 38 in VN."}, "notes": ["The spectrum is that of independent particles, without local fields or spin–orbit coupling. The free electrons' damping isn't calculated, but taken as 0.1 eV. The transitions between bands are smeared by 0.1 eV, and their lifetimes, which would smooth peaks and dips, are left out.", "A reflectance is a flat surface's at normal incidence, and the colour is that of its mirror reflection in daylight. They and ε are means over polarisations. The film is free-standing and has that mean ε, and the sunlight is AM1.5G. The sphere is far smaller than the wavelength, and a value for a range is a mean over photon energy.", "The lowest plasmon is taken as the first energy at which ε₁ rises through zero with an ε₂ under 2, or under 5 if that zero is sharp. The strongest peak of energy loss can lie far higher. Over 8 eV ε₁ often grazes zero, so the plasmon can be many eV wide, and another zero could have counted. Its energy hasn't been tested against measurement."], "structure": {"cell": {"a": 5.18, "b": 12.885, "c": 6.846, "beta": 112.26}, "sites": [["Sr", "2a", 0, 0, 0], ["Au", "2c", 0, 0, 0.5], ["Zn", "2d", 0, 0.5, 0.5], ["Zn", "4e", 0.25, 0.25, 0], ["Zn", "8j", 0.1103, 0.3822, 0.2273], ["Zn", "8j", 0.1896, 0.1796, 0.3569]], "relaxed_in": "r²SCAN", "starting_structure": "a calculated one from the Alexandria database"}, "values": {"unscreened_plasma_energy_of_free_electrons_eV": 5.84, "least_unscreened_plasma_energy_over_polarisations_eV": 4.94, "polarisation_of_plasmon_and_onset": "in the direction in which the crystal conducts best", "lowest_plasmon_eV": 11.53, "interband_onset_eV": null, "reflectance_percent": {"450 nm": 72, "550 nm": 72, "633 nm": 72, "650 nm": 72}, "permittivity_at_633_nm": {"ε1": -17, "ε2": 26}, "interband_ε2": {"0.5 eV": 118, "0.75 eV": 71, "1 eV": 49, "1.25 eV": 36, "1.5 eV": 32, "2 eV": 25, "3 eV": 11, "5 eV": 3.6}, "plasmonic_quality_−ε1/ε2_at_633_nm": 0.66, "colour_CIELAB": {"L*": 88, "a*": 0, "b*": 0, "C*": 1}, "sunlight_absorbed_by_an_opaque_piece_percent": 24, "daylight_through_a_10_nm_film_percent": 16, "width_of_hyperbolic_range_eV": 0.0, "absorption_of_a_small_sphere_in_water_um2_per_um3": {"400 to 700 nm": 10, "700 to 1350 nm": 2.7}, "mean_interband_ε2_from_800_to_2500_nm": 55}, "ground_state": {"method": "r²SCAN", "program": "dft", "energy_above_hull_meV_per_atom": 86, "magnetic_order": "none"}, "notes_on_the_results": {"notes": ["The free electrons' plasma energy is 5.84 eV (6.9 at 8° from a, 5.6 nearly perpendicular to the ab plane and 4.9 along b). The plasmon is given for light polarised in the direction in which the crystal conducts best. With the transitions between bands, the lowest plasmon lies at 11.53 eV, where that polarisation's ε₁ rises through zero and ε₂, with the free electrons' part, is 0.95.", "For light polarised in the direction in which the crystal conducts best, the ε₂ of the transitions between bands is already over 1 at 0.3 eV, the lowest energy that is looked at, so no onset is given. A clear window, in which it stays under 1 just above the plasmon, is looked for only where the plasmon lies under 5 eV.", "At 633 nm, depending on the polarisation, the reflectance runs from 71 to 74%, a contrast of 4 points by the unrounded values.", "The absorption of a small sphere of it in water has no strong, clear peak between 0.5 and 5 eV, but rises to 131 μm² per μm³ by 5 eV. The sphere's plasmon needs ε₁ near −3.5 and a small ε₂."]}, "run_times": {"this_property": ["r²SCAN single point with independent-particle optics (13 atoms, 375 k-points, 152 bands, k·p interpolation between the k-points): 1.7 min on 16 vCPUs (Intel Xeon)."]}}